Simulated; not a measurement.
{"property": "core-level binding energies and their shifts (XPS)", "surface": "fluorinated monoclinic HfO₂(001), with 7.6 bridging F per nm²", "species": "Mo(CO)6 (hexacarbonylmolybdenum), adsorbed whole. 2 of its O are each bonded to 1 Hf of the surface.", "structure_from": "r²SCAN+rVV10 in our DFT code relaxed it, after a search with a learned potential. It's the lowest structure found in which the adsorbate stays whole, and its reactions, which may lead lower, weren't searched for. In that functional it lies at -0.99 eV from the clean slab and the free adsorbate.", "series": ["Core levels after adsorption of compounds of Mo on fluorinated monoclinic HfO₂(001), with 7.6 bridging F per nm², changing the ligands", "Core levels after adsorption of Mo(CO)6 on monoclinic HfO₂(001), changing how the surface is ended"], "slab": "The slab was cut from the bulk crystal, with 4 trilayers, of which the lowest is held. Water was split on it, at places that were sought with the learned potential PET-MAD and ranked in r²SCAN+rVV10, and each OH was then replaced by F. Its back has the same ending, which is held too. Here its cell has 16 F, 62 O, 32 Hf, Mo and 6 C in all, on 1.06 nm², which makes 0.95 of the added species per nm². A form in which half of the F have changed places with O is lower by about 0.01 eV for each F. The clean face is metastable, as a rearranged form of a slab of 104 atoms lies about 0.2 eV lower in r²SCAN+rVV10.", "definition": "A binding energy is the energy that takes one electron out of that atom's core shell, with the other electrons relaxed and the nuclei held, as in the main line of an X-ray photoelectron spectrum (XPS). It counts from the clean face's vacuum level, with the substrate's own lines held where they are on the clean face, as spectra are aligned in practice. A measured spectrum counts from the sample's Fermi level, and so lies several eV lower, so it's the distances between the lines here, the substrate's included, that compare with one. A shift is this line less the other, so that a positive one is a higher binding energy. Its initial-state part is the change in the depth of the shell's Kohn–Sham level without a hole, and its final-state part is the rest, which is negative where the hole is better screened. Satellites, multiplets and vibrations are left out.", "method": "Plane-wave PAW DFT in VASP 6.6.1, in r²SCAN, HSE06 and PBEsol, all on that one structure, with a cutoff of 450 eV, real-space projectors, Gaussian smearing of 0.05 eV, the Γ point, and the Coulomb kernel cut off across the vacuum. The PAW files are F, O, Hf_sv_GW, Mo_sv and C. Each energy is the difference of two self-consistent total energies, with and without the hole (ΔSCF). The hole is spherical and has no spin, and the rest of the core is frozen. The runs have no spin. The electron leaves the slab. Our own classical correction turns the thin slab, with a hole in every cell, into a thick solid with one hole. It treats the hole as a charge in a layered dielectric (after Komsa and Pasquarello, Phys. Rev. Lett. 110, 095505, 2013), whose permittivity is the slab's own answer to a field in r²SCAN. With a hole the bands' fillings are held, with few or no empty bands, so VASP's warnings of too few bands and of their order are expected. The energy is minimised until a step gains under 3 meV, or for at most 16 steps (twice, if those still gain over 30), in PBEsol from the ground state's orbitals, and then in each other functional from the last one's. That aims at the state which grows out of the ground state, though where the hole pulls an empty level down, electrons can drift into it. Charges are Bader's, from critic2, and count the hole's own. They're only a rough guide to a shift, since a hole makes its atom's basin swell, and the border between two atoms of one element moves easily. So a species' gain of Bader electrons overstates what the hole draws from the slab, most of all where its atom is bonded to the surface. A bond here is a distance within about 0.4 Å of the sum of two covalent radii.", "scale": "", "known_errors": "Our lab check was on OH, water and small molecules on oxides, half of them on TiO₂. r²SCAN missed 14 measured shifts between two lines of one element in one sample by 0.30 eV on average, or 11% of their mean size (HSE06 by 0.31 eV and PBEsol by 0.29 eV), and by 1.1 at most, and had the right sign in 14 of the 14 of 0.2 eV or more. It missed 4 distances between lines of unlike elements by 0.34 eV on average, or 0.16% (HSE06 by 0.26 eV and PBEsol by 0.53 eV), and by 0.5 at most. That met our own marks. It had no case like this one, with such a species on this sort of substrate, so these values' errors may be larger. A transition metal's own line in a compound is less sure: r²SCAN missed 6 measured shifts of Ti, Cr, Fe and Co between gases by 0.45 eV on average, or 18% (HSE06 by 0.30 eV). The scale of Mo and Hf is set in a metallic crystal, and carries over to other materials less well. On such scales r²SCAN's binding energies of gases were off from measurements by -0.1 to +0.1 eV for Sn, -1.2 to -0.3 eV for Ti, -1.1 to -0.3 eV for Cr, +0.3 to +0.4 eV for Fe and +0.2 to +0.9 eV for Co (at most 0.3%), and no other element was tested. A distance between such a line and another element's has that error too, and shifts between like compounds should be surer. On the molecules by which we chose the PAW files, r²SCAN's shifts differed on average from those of all-electron PySCF, whose whole core relaxes, by 0.17 eV for Mo (3%; 4 molecules; 0.04 eV in the final-state part alone), 0.03 eV for O (2%; 8 molecules; 0.05 eV in the final-state part alone), 0.05 eV for C (1%; 10 molecules; 0.03 eV in the final-state part alone) and 0.04 eV for Hf (2%; 3 molecules; 0.25 eV in the final-state part alone). In tests on a few insulators and semiconductors, a line moved by 0.03 eV on average and 0.16 at most with the holes twice as far apart, at the same coverage (21 holes, in PBEsol); by 0.03 eV on average and 0.10 at most with a thicker slab (9 holes, in PBEsol); by 0.01 eV on average and 0.08 at most with a finer k-mesh (15 holes, in PBEsol); by 0.03 eV on average and 0.13 at most with a cutoff of 600 eV and exact projectors (9 holes, in r²SCAN). Between our thin slabs of one compound, the distance of the substrate's own lines from each other varies by up to about 0.4 eV (0.7 in SrTiO₃). No shift of a surface species from a free molecule was checked against measurements, and such a one also has the error of the face's vacuum level. The lines are for this coverage, and include the field of the species in the other cells. In three PBEsol tests outside metals, a quarter of the coverage moved a line by 0.14 to 0.37 eV, or 14 to 27% of the species' change to the vacuum level. A line also depends on its structure: bonds 0.02 Å shorter moved one molecule's Hf 4f by 0.22 eV.", "substrate": {"about": "Its own lines are of a hole on one atom near the clean slab's middle, which is only 5 Å under its outermost atoms, moved by their initial-state shifts to the mean of that element's atoms there.", "binding_energy_eV": {"Hf 4f7/2": {"r²SCAN": 22.56, "HSE06": 22.59, "PBEsol": 22.15}, "O 1s": {"r²SCAN": 536.44, "HSE06": 536.48, "PBEsol": 536.52}}, "standard_deviation_of_those_atoms'_levels_in_r²SCAN_eV": {"Hf": 0.04, "O": 0.17}, "electronic_permittivity_in_the_slab's_middle_in_r²SCAN": 4.3, "change_of_the_vacuum_level_from_the_clean_face's_in_r²SCAN_eV": -0.87}, "lines": [{"line": "Mo 3d5/2", "atom": "Mo1", "which_is": "Mo in Mo(CO)6, bonded to 6 C", "atoms_like_it_with_itself": 1, "bond_lengths_ang": {"C": [2.03, 2.03, 2.06, 2.07, 2.07, 2.08]}, "height_over_the_clean_face's_outermost_heavy_atom_ang": 3.2, "binding_energy_eV": {"r²SCAN": 234.97, "HSE06": 235.0, "PBEsol": 234.84}, "shifts": [{"from": "free Mo(CO)6's Mo bonded to 6 C", "eV": {"r²SCAN": 0.12, "HSE06": 0.15, "PBEsol": 0.05}, "initial-state_part_in_r²SCAN_eV": 1.01, "final-state_part_in_r²SCAN_eV": -0.89}], "in_r²SCAN": {"bader_charge_without_and_with_the_hole_e": [1.41, 1.13], "species'_gain_of_bader_electrons_with_the_hole": 0.07, "correction_for_the_hole's_images_already_included_eV": 3.71}}, {"line": "O 1s", "atom": "O2", "which_is": "O in Mo(CO)6, bonded to C, and to Hf of the surface", "atoms_like_it_with_itself": 2, "bond_lengths_ang": {"C": [1.15], "surface Hf": [2.55]}, "height_over_the_clean_face's_outermost_heavy_atom_ang": 1.2, "binding_energy_eV": {"r²SCAN": 539.9, "HSE06": 539.91, "PBEsol": 539.83}, "shifts": [{"from": "the substrate's own line", "eV": {"r²SCAN": 3.46, "HSE06": 3.43, "PBEsol": 3.32}, "initial-state_part_in_r²SCAN_eV": 2.86, "final-state_part_in_r²SCAN_eV": 0.6}, {"from": "free Mo(CO)6's O bonded to C", "eV": {"r²SCAN": 0.12, "HSE06": 0.12, "PBEsol": 0.04}, "initial-state_part_in_r²SCAN_eV": 1.14, "final-state_part_in_r²SCAN_eV": -1.02}], "in_r²SCAN": {"bader_charge_without_and_with_the_hole_e": [-1.18, -0.72], "species'_gain_of_bader_electrons_with_the_hole": 0.08, "range_of_the_like_atoms'_initial-state_shifts_from_this_one_eV": [0.0, 0.1], "correction_for_the_hole's_images_already_included_eV": 3.65}}, {"line": "C 1s", "atom": "C3", "which_is": "C in Mo(CO)6, bonded to O and Mo", "atoms_like_it_with_itself": 6, "bond_lengths_ang": {"O": [1.14], "Mo": [2.07]}, "height_over_the_clean_face's_outermost_heavy_atom_ang": 4.6, "binding_energy_eV": {"r²SCAN": 293.58, "HSE06": 293.99, "PBEsol": 293.51}, "shifts": [{"from": "free Mo(CO)6's C bonded to O and Mo", "eV": {"r²SCAN": 0.18, "HSE06": 0.22, "PBEsol": 0.1}, "initial-state_part_in_r²SCAN_eV": 1.03, "final-state_part_in_r²SCAN_eV": -0.85}], "in_r²SCAN": {"bader_charge_without_and_with_the_hole_e": [0.92, 0.41], "species'_gain_of_bader_electrons_with_the_hole": 0.08, "range_of_the_like_atoms'_initial-state_shifts_from_this_one_eV": [-0.21, 0.25], "correction_for_the_hole's_images_already_included_eV": 3.75}}, {"line": "O 1s", "atom": "O4", "which_is": "O in Mo(CO)6, bonded to C", "atoms_like_it_with_itself": 4, "bond_lengths_ang": {"C": [1.14]}, "height_over_the_clean_face's_outermost_heavy_atom_ang": 3.8, "binding_energy_eV": {"r²SCAN": 539.9, "HSE06": 539.93, "PBEsol": 539.84}, "shifts": [{"from": "the substrate's own line", "eV": {"r²SCAN": 3.46, "HSE06": 3.45, "PBEsol": 3.32}, "initial-state_part_in_r²SCAN_eV": 2.55, "final-state_part_in_r²SCAN_eV": 0.91}, {"from": "free Mo(CO)6's O bonded to C", "eV": {"r²SCAN": 0.12, "HSE06": 0.14, "PBEsol": 0.04}, "initial-state_part_in_r²SCAN_eV": 0.83, "final-state_part_in_r²SCAN_eV": -0.71}], "in_r²SCAN": {"bader_charge_without_and_with_the_hole_e": [-1.13, -0.67], "species'_gain_of_bader_electrons_with_the_hole": 0.06, "range_of_the_like_atoms'_initial-state_shifts_from_this_one_eV": [-0.02, 0.23], "correction_for_the_hole's_images_already_included_eV": 3.74}}, {"line": "Hf 4f7/2", "atom": "Hf5", "which_is": "surface Hf bonded to 4 O and 2 F, and to O of the species", "atoms_like_it_with_itself": 2, "bond_lengths_ang": {"O": [1.93, 2.03, 2.11, 2.19], "F": [2.11, 2.15], "species O": [2.55]}, "height_over_the_clean_face's_outermost_heavy_atom_ang": -1.1, "binding_energy_eV": {"r²SCAN": 22.71, "HSE06": 22.75, "PBEsol": 22.29}, "shifts": [{"from": "the substrate's own line", "eV": {"r²SCAN": 0.14, "HSE06": 0.17, "PBEsol": 0.15}, "initial-state_part_in_r²SCAN_eV": -0.09, "final-state_part_in_r²SCAN_eV": 0.23}], "in_r²SCAN": {"bader_charge_without_and_with_the_hole_e": [2.65, 2.82], "correction_for_the_hole's_images_already_included_eV": 3.21}}], "agreement_of_the_functionals": {"shifts_whose_sign_they_agree_on": 4, "shifts_whose_sign_they_disagree_on": 0, "other_shifts_within_0.1_eV_of_zero_in_one_or_more": 3, "their_mean_span": "0.10 eV, or 9% of the shifts' mean size"}, "clean_face's_top_atoms'_binding_energies_in_r²SCAN_eV": ["Hf bonded to 4 O and 2 F, 1.1 Å deep: 22.73", "O bonded to 2 Hf, 0.2 Å deep: 535.68", "Hf bonded to 5 O and 2 F, 1.4 Å deep: 22.87", "O bonded to 3 Hf, 1.7 Å deep: 536.38", "O bonded to 4 Hf, 2.5 Å deep: 536.84"], "structure": {"about": "In Å, with z along the outward normal. The atoms with lines are numbered, and the rest of the species and the slab's nearest atoms follow.", "cell_ang": [[10.179, 0.0, 0.0], [0.0, 10.368, 0.0], [0.0, 0.0, 26.0]], "atoms": ["Mo1 0.00 0.00 0.00", "O2 -0.54 2.42 -1.99", "C3 0.22 -1.53 1.38", "O4 -3.15 0.04 0.53", "Hf5 -1.57 2.16 -4.31", "C -0.30 1.54 -1.29", "C 0.30 1.37 1.52", "O 0.46 2.12 2.36", "C 2.04 -0.05 -0.37", "O 3.17 -0.10 -0.54", "C -2.03 0.03 0.35", "C -0.31 -1.42 -1.41", "O -0.50 -2.28 -2.16", "O 0.32 -2.37 2.14", "O -2.88 3.28 -3.44", "O -0.21 3.53 -4.95", "O -2.11 0.65 -5.68", "F -2.52 0.65 -3.20", "F 0.09 0.84 -3.95", "O -2.56 3.18 -5.97", "Hf -1.56 -3.02 -4.30", "F 0.10 -4.31 -3.88", "O -2.89 -1.90 -3.45", "F 2.52 0.69 -3.25", "O -0.21 -1.67 -4.98", "O 2.31 -1.88 -3.44", "F -2.53 -4.52 -3.20", "Hf -3.61 4.67 -4.60", "O 2.31 3.30 -3.43", "Hf -0.98 4.28 -6.88", "Hf -3.62 -0.52 -4.62", "Hf -3.21 1.65 -7.32"]}, "run_times": ["the ground state of a slab in VASP, in PBEsol and then r²SCAN and then HSE06, with its answer to a field (117 atoms): 2,427 s on 16 vCPUs (AMD EPYC).", "a core hole of a slab in VASP, in PBEsol and then r²SCAN and then HSE06, 5 runs (117 atoms): 1,259 to 3,022 s each on 16 vCPUs (AMD EPYC, Intel Xeon)."]}